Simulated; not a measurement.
{"formula": "GeSiS3", "space_group": "P2_1/c", "property": "relaxed structure and formation energy", "method": {"name": "r²SCAN+rVV10", "program": "dft", "known_error": "On layered crystals in our tests, it missed measured formation enthalpies by 0.08 eV per atom and volumes by 1.9% on average. Its competing phases and elements may have used one too. Put on one zero, their energies agreed within 0.13 meV per atom in nine of ten, but about one magnetic run in fifty ended in another state."}, "notes": ["The hull is built from a list of measured and predicted phases of these elements, in the same method. Most of those were relaxed by a learned potential and then loosely by DFT, which in a few left the potential's cell as it was.", "A label such as S1 counts that element's sites, in the structure's order.", "Our list of phases has no other structure of this formula, so none was compared.", "The gap in r²SCAN+rVV10 is typically 20 to 30% too narrow, by our tests."], "values": {"formation_energy_eV_per_atom": -0.546, "energy_above_hull_meV_per_atom": 26, "cohesive_energy_eV_per_atom": 4.17, "band_gap_eV": 2.33, "gap_is_direct": false, "least_direct_gap_eV": 2.34, "density_g_per_cm3": 2.82, "volume_Å3_per_atom": 23.19, "magnetic_order": "none", "dimensions_of_bonding": 2, "is_polar": false, "nearest_neighbours_Å": {"Si–S": 2.1, "Ge–S": 2.41}, "neighbours": {"Ge": "4 S (3 at 2.41 to 2.60 and 1 at 3.02 Å) [GeS₄, all to one side, with angles of 82 to 167°; 1 more S at 3.39 Å]", "Si": "4 S (1 at 2.10, 2 at 2.14 and 1 at 2.15 Å) [SiS₄ tetrahedron, angles 100 to 120°]", "S1": "1 Si at 2.10 Å and 2 Ge at 2.43 and 3.02 Å", "S2": "1 Si at 2.14 Å and 2 Ge at 2.41 and 2.60 Å", "S3": "2 Si at 2.14 and 2.15 Å (102° apart)"}, "shortest_distances_of_other_pairs_Å": {"Si–Si": 3.32, "Ge–Si": 3.58, "Ge–Ge": 3.66}, "lowest_mixture_of_other_formulas": [{"formula": "GeSiS4", "space_group": "I-4", "share_of_atoms": 0.6, "formation_energy_eV_per_atom": -0.577, "structure_is_from": "Alexandria"}, {"formula": "SiS2", "space_group": "P2_1/c", "share_of_atoms": 0.3, "formation_energy_eV_per_atom": -0.753, "structure_is_from": "the Materials Project"}, {"formula": "Ge", "share_of_atoms": 0.1}], "energy_above_that_mixture_meV_per_atom": 26}, "structure": {"cell": {"a": 7.05, "b": 10.491, "c": 6.562, "beta": 107.14}, "sites": [["Ge", "4e", 0.1244, 0.0429, 0.2774], ["Si", "4e", 0.3083, 0.7245, 0.4861], ["S", "4e", 0.0492, 0.664, 0.9], ["S", "4e", 0.2169, 0.5296, 0.4398], ["S", "4e", 0.5084, 0.7355, 0.8039]], "relaxed_in": "r²SCAN+rVV10", "before_relaxation": {"source": "a calculated one from the Alexandria database", "space_group": "P2_1/c", "cell": {"a": 7.728, "b": 10.515, "c": 6.635, "beta": 104.96}, "sites": [["Ge", "4e", 0.1068, 0.0469, 0.2708], ["Si", "4e", 0.2829, 0.7248, 0.4754], ["S", "4e", 0.0465, 0.6639, 0.9001], ["S", "4e", 0.2012, 0.5285, 0.4362], ["S", "4e", 0.4645, 0.74, 0.7828]]}}, "notes_on_the_results": {"notes": ["DFT reaches this structure both by itself and after a learned potential has taken the relaxation's first steps. No distortion of lower symmetry was looked for, except any that an order of spins or orbitals brings, so the crystal may be unstable against one.", "Through its 4 S, Ge shares edges with 2 Ge, and corners with 4 Si. Through its 4 S, Si shares corners with 4 Ge and 2 Si (Si–S–Si 102°).", "The strongest bonds, judged by their lengths, form layers, and the shortest contact between those is Ge–S at 3.63 Å.", "The formation energy is relative to diamond Ge, diamond Si and orthorhombic S₈.", "The SiS₂ in the mixture lies 7 meV per atom below a measured form, which is in space group Ibam (COD 1010272).", "No moments survive from a start with parallel spins.", "The band gap is indirect, from a point near k = (0.32, 0.04, −0.06) to the zone-boundary point k = (0.5, 0, 0). At their nearest, the two edges' k-points lie 0.19 Å⁻¹ apart. The least direct gap lies at the zone-boundary point k = (0.5, 0, 0). Here k is in the reciprocal axes of the conventional cell."]}, "run_times": {"relaxation_and_ground_state": ["The learned potential PET-MAD, first guess at the structure, which DFT may not use (20 atoms): 12 s on 4 vCPUs (AMD EPYC).", "r²SCAN+rVV10 single point, 2 runs (20 atoms, spin-polarised): 22 s (24 k-points) and 51 s (20 k-points) on 4 vCPUs.", "r²SCAN+rVV10 relaxation, 3 runs (20 atoms): from 16 s (12 k-points, 9 steps) to 50 s (24 k-points, 10 steps) on 4 vCPUs, summing to 89 s.", "r²SCAN+rVV10 relaxation (20 atoms, 90 k-points, 2 steps): 7 s on 16 vCPUs (AMD EPYC).", "r²SCAN+rVV10 single point with band energies, 2 runs (20 atoms, 24 k-points): 3 s (bands at 17 k-points) and 3 s (bands at 78 k-points) on one H100 GPU.", "r²SCAN+rVV10 single point with band energies (20 atoms, 24 k-points, bands at 25 k-points): 24 s on 4 vCPUs (Intel Xeon Platinum 8175M).", "Together these used 15 vCPU-minutes and 6 s of an H100."]}}